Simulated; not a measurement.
{"reaction": "[VBr4]2 → 2 VBr4", "what": "Splitting the dimer of vanadium tetrabromide, in the gas", "about": "Each species is calculated as one uncharged molecule in vacuum, in its lowest form found, whatever its form in a real solid, liquid or vapour. Molecules are chosen to fill series, and some have never been made.", "series": ["Splitting the dimer of MBr4, in the gas", "Splitting the dimer of VZ4, in the gas"], "method": {"program": "The DFT code, in Gaussian basis sets, with all electrons and scalar relativity (X2C).", "structures": "Shapes, conformers and spins were searched with the learned potential OrbMol-v2. The lowest few of each spin were then relaxed in PBE0-D3(BJ), which also gave the harmonic vibrations. That used x2c-TZVPPall on C and H, and the energies' basis on other atoms.", "energies": "Single points on those structures, each with a search for lower electronic states, in x2c-TZVPPall (quadruple zeta from K on) with added diffuse functions, and with no counterpoise correction. Open shells are unrestricted, and so is a singlet where that lowers it. Each species has the spin that is lowest in ωB97M-V, which is the main method. ωB97M(2) is a double hybrid. Its second-order term can fail badly for a partly filled d shell, above all in the first row.", "thermal_terms": "An ideal gas at 1 bar, of rigid rotors with PBE0-D3(BJ)'s unscaled harmonic vibrations. The entropy of modes under about 100 cm⁻¹ is damped by Grimme's formula. Only one conformer counts, so entropies and free energies of floppy molecules are rough. All the methods share these terms, and the spin–orbit shift.", "charges_and_bond_orders": "Intrinsic charges and spin populations come from the DFT code's own form of intrinsic atomic orbitals, and bond orders are Wiberg–Mayer indices in similar orbitals.", "spin_orbit_coupling": "Only degenerate radicals' first-order lowering is counted, from their PBE0 orbitals, or for a free atom from the DFT code's built-in PBE atom."}, "check_against_measurements": "This reaction counts as unchecked, as the check had too few cases like it. On 20 measured enthalpies of splitting dimers (halides of Li, Na, K, Al, Ga, In, Sn and Fe, and Al2Me6), ωB97M-V is off by a mean of 5 kJ/mol (3.1%), and passes the marks that were set beforehand.", "check_of_the_search": "Of 139 random reactions that were searched again, with 2.5 times the effort and other random starts, 0 of 263 species and 2 of 32 saddles came out over 4 kJ/mol lower. The largest fall in a barrier was 41 kJ/mol (13%). The reaction enthalpies moved by a mean of 0.1 kJ/mol (0.04%). That leaves out 1 whose repeat hadn't ended.", "doubts": ["Some of these results are doubtful; see the notes after them."], "products_less_reactants": {"enthalpy_at_298_K_kJ_per_mol": {"ωB97M-V": 13.3, "PBE0-D3(BJ)": 17.0, "r²SCAN-D4": 9.6, "ωB97M(2)": 14.4}, "agreement": "The 4 values agree on its sign. They span 7 kJ/mol, or 56% of ωB97M-V's.", "its_parts_kJ_per_mol": {"ωB97M-V electronic energy": 18.3, "spin–orbit shift": 0.0, "PBE0-D3(BJ) zero-point energy": -0.8, "heating to 298 K": -4.2}, "PBE0-D3(BJ)_entropy_at_298_K_J_per_mol_K": 168, "ωB97M-V_Gibbs_energy_at_1_bar_kJ_per_mol": {"298 K": -37, "500 K": -76, "700 K": -116}, "D3(BJ)_dispersion's_part_of_PBE0's_value_kJ_per_mol": 23.7}, "ceilings_on_the_rate": {"method": "A rough ceiling, as no path was searched: the equilibrium constant, times the rate at which the two products would rejoin if every collision of hard spheres 5 Å across did so, and at most kT/h. A barrier to rejoining, a change of spin or the need to line up makes the real rate lower, perhaps by powers of ten. It's the forward rate alone, in the high-pressure limit, so a small molecule at a reactor's pressure can be far slower, and a surface far faster. The rates aren't checked against measurements, and an error of 10 kJ/mol changes one 8-fold at 300 °C. The methods share their entropies, whose error can be tenfold too, and isn't in the spread.", "200 °C": "In every method it's at the cap that kT/h sets, 10^13.0 per s, so the energies don't limit it.", "300 °C": "In every method it's at the cap that kT/h sets, 10^13.1 per s, so the energies don't limit it.", "400 °C": "In every method it's at the cap that kT/h sets, 10^13.1 per s, so the energies don't limit it."}, "species": [{"species": "[VBr4]2", "name": "vanadium tetrabromide dimer", "formula": "Br8V2", "spin": "triplet", "⟨S²⟩_in_ωB97M-V": 2.038, "spins_tried": ["singlet", "triplet"], "electronic_energies_of_other_low_spins_over_this_one_kJ_per_mol": {"broken-symmetry singlet (a mixture of spins, with ⟨S²⟩ = 1.04 in ωB97M-V)": {"ωB97M-V": 0.1, "PBE0-D3(BJ)": 0.1, "r²SCAN-D4": 0.8, "ωB97M(2)": 0.1}}, "starts_relaxed": {"by the learned potential": 54, "by DFT, until clearly higher": 9}, "in_PBE0-D3(BJ)": {"bonds_to_the_centre": [{"ligand": "Br", "count": 8, "distances_Å": {"V–Br": 2.273}, "bond_order": 1.08, "relaxed_force_constant_N_per_m": 227, "ligand's_intrinsic_charge_e": -0.26}], "angles_degrees": {"Br–V–Br": [107, 110, 111]}, "distance_between_the_centres_Å": 4.999, "bond_order_between_the_centres": 0.0, "centre's_charge_e": {"intrinsic": 1.03, "Bader": 1.7}, "centre's_intrinsic_spin_population": 1.1, "dipole_moment_D": 0.01, "highest_filled_level_eV": -7.65, "orbital_gap_eV": 2.95, "zero_point_energy_kJ_per_mol": 22.1, "entropy_at_298_K_J_per_mol_K": 631, "strongest_harmonic_infrared_bands_[cm⁻¹,km/mol]": [[372, 128], [382, 207], [409, 133]], "atoms_Å": "V 0.000 0.000 0.000; Br -0.798 1.589 1.416; Br 2.242 0.316 -0.185; Br -1.005 0.166 -2.030; Br -0.440 -2.086 0.785; V 1.910 -3.417 -3.109; Br 2.813 -4.909 -4.566; Br -0.323 -3.759 -2.871; Br 2.841 -3.649 -1.050; Br 2.304 -1.340 -3.938"}}, {"species": "VBr4", "name": "vanadium tetrabromide", "formula": "Br4V", "spin": "doublet", "⟨S²⟩_in_ωB97M-V": 0.769, "starts_relaxed": {"by the learned potential": 16, "by DFT, until clearly higher": 5}, "in_PBE0-D3(BJ)": {"bonds_to_the_centre": [{"ligand": "Br", "count": 4, "distances_Å": {"V–Br": 2.273}, "bond_order": 1.08, "relaxed_force_constant_N_per_m": 228, "ligand's_intrinsic_charge_e": -0.26}], "angles_degrees": {"Br–V–Br": [107, 111]}, "centre's_charge_e": {"intrinsic": 1.04, "Bader": 1.7}, "centre's_intrinsic_spin_population": 1.1, "dipole_moment_D": 0.0, "highest_filled_level_eV": -7.74, "orbital_gap_eV": 3.05, "zero_point_energy_kJ_per_mol": 10.7, "entropy_at_298_K_J_per_mol_K": 400, "strongest_harmonic_infrared_bands_[cm⁻¹,km/mol]": [[378, 195], [409, 64]], "atoms_Å": "V 0.000 0.000 0.000; Br 0.456 -2.056 -0.855; Br -2.217 0.204 0.456; Br 0.641 1.531 -1.552; Br 1.120 0.318 1.952"}}], "notes_on_the_results": {"doubts": ["In ωB97M-V the broken-symmetry singlet (a mixture of spins, with ⟨S²⟩ = 1.04 in ωB97M-V) of [VBr4]2 is only 0 kJ/mol higher, which is too little to be sure of its spin."], "remarks": ["The lowest dimer found is a loose pair, with no bonded bridge."]}, "run_times": ["search over shapes, conformers and spins, with the learned potential OrbMol-v2, 2 runs (5 to 10 atoms): 17 to 167 s each on 4 vCPUs (AMD EPYC).", "PBE0-D3(BJ) relaxations and vibrations, in the DFT code (10 atoms): 5,586 s on 32 vCPUs (AMD EPYC).", "single points in four functionals, with PBE0's charges and bond orders, in the DFT code, 2 runs (10 atoms): 795 to 1,378 s each on 16 vCPUs (AMD EPYC, Intel Xeon).", "PBE0-D3(BJ) relaxations and vibrations, in the DFT code (5 atoms): 4,193 s on 4 vCPUs (AMD EPYC).", "single points in four functionals, with PBE0's charges and bond orders, in the DFT code (5 atoms): 612 s on 4 vCPUs (AMD EPYC)."]}